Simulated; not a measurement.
{"formula": "Ag2Cu(NO3)4", "space_group": "P-1", "property": "Bader charges", "method": {"name": "r²SCAN, with Bader's analysis of the density", "program": "our DFT code", "known_error": "In our tests on over 100 crystals, our DFT code's and VASP's mean charges of an element differed by 0.01 e in the median, and by about 0.3 e at most, in perchlorates, where our DFT code's match a calculation with all the electrons."}, "notes": ["Sites are numbered by element in the order of the structure's list, and are given only where an element's atoms differ by 0.05 e or more.", "A Bader charge is not an oxidation state: in a salt it's usually smaller, and in an alloy it also counts how the atoms share the space.", "Our own script averages the atoms' charges, and gives any maximum of the density on a bond between two like atoms of a non-metal or metalloid to those atoms.", "The remaining notes are on the crystal's structure and ground state.", "r²SCAN can choose the wrong magnetic order, or give one to a crystal that really has none."], "caution": "The crystal's structure or ground state is in some doubt; see the notes after the results.", "structure": {"cell": {"a": 7.549, "b": 8.035, "c": 8.623, "alpha": 66.06, "beta": 87.53, "gamma": 86.49}, "sites": [["Ag", "2i", 0.0552, 0.7965, 0.5321], ["Ag", "2i", 0.4263, 0.291, -0.0137], ["Cu", "1a", 0, 0, 0], ["Cu", "1h", 0.5, 0.5, 0.5], ["N", "2i", 0.0915, 0.3436, 0.778], ["N", "2i", 0.2253, 0.8489, 0.8369], ["N", "2i", 0.2946, 0.4026, 0.2978], ["N", "2i", 0.3975, 0.8664, 0.3085], ["O", "2i", 0.0344, 0.6789, 0.2959], ["O", "2i", 0.0967, 0.9168, 0.7406], ["O", "2i", 0.1393, 0.215, 0.9223], ["O", "2i", 0.1787, 0.4814, 0.7257], ["O", "2i", 0.2183, 0.8588, 0.9814], ["O", "2i", 0.2297, 0.4057, 0.1686], ["O", "2i", 0.2382, 0.311, 0.4436], ["O", "2i", 0.2933, 1.0008, 0.2657], ["O", "2i", 0.3582, 0.728, 0.448], ["O", "2i", 0.3559, 0.7733, 0.7987], ["O", "2i", 0.4294, 0.5005, 0.2831], ["O", "2i", 0.466, 0.1431, 0.7715]], "relaxed_in": "r²SCAN", "starting_structure": "a calculated one from the Materials Project"}, "values": {"mean_charges_e": {"Ag": 0.81, "Cu": 1.25, "N": 0.9, "O": -0.54}, "charges_of_unlike_sites_e": {"O1": -0.51, "O2": -0.55, "O3": -0.59, "O4": -0.51, "O5": -0.56, "O6": -0.5, "O7": -0.52, "O8": -0.5, "O9": -0.6, "O10": -0.49, "O11": -0.59, "O12": -0.52}, "mean_basin_volumes_Å3": {"Ag": 19.0, "Cu": 10.5, "N": 5.7, "O": 13.5}}, "ground_state": {"method": "r²SCAN", "program": "our DFT code", "energy_above_hull_meV_per_atom": 0, "magnetic_order": "ferromagnetic", "kind_of_order_is_decided_in_this_method": false}, "notes_on_the_results": {"notes": ["The basins leave out 2% of the cell, where the density is under 0.001 electrons per bohr³.", "The remaining notes are on the crystal's structure and ground state.", "The magnetic order is undecided, since the lowest states are too close to rank with confidence.", "The gap depends on the order: in r²SCAN and on the same k-points, another state, with opposed spins and no net moment, has a gap that is 0.10 eV wider.", "Without a U, the gap in r²SCAN of a compound with moments on an open d shell can be several times too narrow."]}, "run_times": {"this_property": ["Our DFT code, r²SCAN single point with Bader charges (38 atoms, 96 k-points, spin-polarised): 1.7 min on 16 vCPUs (AMD EPYC)."]}}